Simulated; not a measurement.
{"formula": "Ba2CrPaS6", "space_group": "P2_1/c", "property": "altermagnetism and spin splitting", "method": {"name": "r²SCAN", "program": "dft", "known_error": "Its classing of a given order agreed with a second analysis for all 137 antiferromagnets in our tests, and r²SCAN overstated the largest splitting by 40% in the one metal that we set against photoemission (Yang et al., arXiv:2405.12575)."}, "notes": ["These values belong to the calculated collinear order, which may well not be the real one, and another order would have others.", "The remaining notes are on the crystal's structure and ground state.", "Few compounds of Pa have been made, so a missing competing phase is likelier than usual.", "r²SCAN can choose the wrong magnetic order, or give one to a crystal that really has none."], "caution": "Some of these results are doubtful; see the notes after them.", "values": {"is_altermagnet": true, "largest_spin_moment_within_a_sphere_μB": 2.68, "wave_type": "d", "mean_splitting_in_the_top_1_eV_of_filled_states_eV": 0.017, "mean_splitting_in_the_bottom_1_eV_of_empty_states_eV": 0.008, "largest_splitting_in_those_filled_states_eV": 0.093, "is_clearly_below_other_sorts_of_order": false, "best_other_order_less_best_altermagnet_meV_per_magnetic_atom": -0.4}, "structure": {"cell": {"a": 7.053, "b": 7.015, "c": 12.171, "beta": 125.25}, "sites": [["Ba", "4e", 0.2435, 0.0269, 0.7485], ["Cr", "2a", 0, 0, 0], ["Pa", "2d", 0.5, 0, 0.5], ["S", "4e", 0.1871, 0.2332, 0.4732], ["S", "4e", 0.2389, 0.714, 0.4731], ["S", "4e", 0.292, 0.0017, 0.2401]], "relaxed_in": "r²SCAN", "starting_structure": "a calculated one from the Alexandria database"}, "ground_state": {"method": "r²SCAN", "program": "dft", "energy_above_hull_meV_per_atom": 0, "magnetic_order": "antiferromagnetic"}, "notes_on_the_results": {"notes": ["In the calculated order, spins are opposed in 2/3 of the Cr–Cr pairs at 7.03 Å and in none at 9.94 Å. The real crystal's pattern can be another.", "It is an altermagnet, of d-wave type. No translation or inversion takes one spin's atoms to the other's, but a twofold screw rotation does. So the two spins' bands are split, with a sign that changes across two surfaces through Γ. Of the orders that were searched, the best that isn't an altermagnet lies within 0.5 meV per Cr of it, which is too close to rank. That compares the best order of each sort on the structure and k-points of the search's rougher runs, and so leaves out what each gains by relaxing. The two oppose about the same shares of the near pairs of spins, so a list of orders by those shares may show them as one. An order that alternates from cell to cell is no altermagnet. For each of the 7 distinct ways to double the cell, the one that is most like this order was also run, with no atom moved from this order's own relaxed structure. The lowest of those, which alternates across the (110) planes, lies within 0.5 meV per Cr of it, which is too close to rank. The energy that is given for the best other order counts the lowest of the doubled cells too.", "The splittings leave out spin–orbit coupling, and are between each band and the same band of the other spin at its k-point. A mean splitting is over a mesh of 251 k-points that is skewed to keep off the planes where symmetry allows no splitting. The largest splitting found in the top 1 eV of the filled states is 0.093 eV, between −0.89 and −0.80 eV from the valence top, at a point near k = (0.41, 0.18, −0.69). Bands are paired in order of energy, which understates a splitting where they cross. Here k is in the reciprocal axes of the conventional cell.", "The remaining notes are on the crystal's structure and ground state.", "Without a U, the gap in r²SCAN of a compound with moments on an open d shell can be several times too narrow."]}, "run_times": {"this_property": ["r²SCAN single point with band energies (20 atoms, 90 k-points, bands at 125 k-points, spin-polarised): 99 s on 16 vCPUs (Intel Xeon).", "r²SCAN single point, 8 runs (spin-polarised): from 13 s (20 atoms, 32 k-points) to 55 s (40 atoms, 16 k-points) on 16 vCPUs, summing to 4.7 min.", "Together these used 1.7 vCPU-hours."]}}